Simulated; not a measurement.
{"material": "amorphous Lu₀.₇Hf₀.₃O₁.₂N₀.₃ on GaN", "family": "amorphous insulators on GaN and silicon carbide", "design": {"channel": "GaN", "host": "Lu", "guest": "Hf", "share": 0.3, "nitrogen": 0.2}, "what": "one periodic stack of amorphous Lu₀.₇Hf₀.₃O₁.₂N₀.₃ and GaN(0001), with two interfaces", "formula": "Ga120Hf13Lu30H18N134O59", "method": "Quenched from the melt with the learned potential PET-MAD, and partly relaxed in r²SCAN with the channel's inner planes held. The barriers use this stack's line-up, HSE06 edges for the channel, and dielectric-dependent PBE0 edges for the vibrating glass. The channel is two mirrored halves, whose backs are capped with hydrogen and face each other across a gap.", "check_against_measurements": {"summary": "Barriers for holes were compared with 18 photoemission values from three groups, mostly of simple oxides on GaN. A change of insulator within one group's values was 0.63 eV off, against 1.03 eV for predicting no change, but among the metal oxides alone it was hardly better than predicting no change. Barriers for electrons failed the same check (1.6 eV off, no better than no change), and oxynitrides, the interface's own dipole and the other properties are unchecked.", "properties": {"barrier for holes": {"bar": "missed, with an error in a change of 0.63 eV, where 0.5 was allowed and predicting no change gives 1.03", "least_change_taken_as_resolved": "0.65 eV"}}, "failed": {"barrier for electrons": "an error in a change of 1.63 eV, against a bar of 0.50 and 1.60 for predicting no change"}}, "known_limit": "Against 12 measured cases on GaN and SiC, ten of this method's conduction edges were within about 0.8 eV, as often high as low. MgO's was about 3 eV too low, and that of an oxide of Al and Ti 1.5 eV too high. So a change in the barrier for electrons between insulators was no better than predicting none.", "caveats": ["By our own rule, a cell is partly crystallised if its cations' strongest Bragg peak is over half a perfect crystal's. Glassy ones have 0.15 to 0.4 of it, and some lie between.", "The hybrid's gaps of these glasses can miss those of real films by about 2 eV either way. Silica's is 9.9 eV against a measured 8.9 (Afanas'ev and Stesmans, 2000), and MgO's barriers on GaN are 2.3 eV for holes and 0.1 for electrons, against a measured 1.2 and 2.8 (Supardan and colleagues, 2019)."], "quench_ps": 13.8, "partly_crystallised": false, "strongest_bragg_peak_of_the_cations": 0.452, "barriers_ev": {"electrons": 1.316, "holes": -0.037}, "r2scan_gap_at_one_k_point_ev": 1.493, "largest_force_left_ev_angstrom": 0.112, "structure_from_learned_potential": {"lattice_angstrom": [[9.567, 5.524, 0.0], [-9.567, 5.524, 0.0], [0.0, 0.0, 47.186]], "sites_fractional": [["Ga", 0.0057, 0.4993, 0.5955], ["Ga", 0.1689, 0.8322, 0.5864], ["Ga", 0.012, 0.0033, 0.5961], ["Ga", 0.1761, 0.3331, 0.596], ["Ga", 0.3436, 0.6673, 0.5948], ["Ga", 0.3366, 0.168, 0.5931], ["Ga", 0.5026, 0.4971, 0.594], ["Ga", 0.6746, 0.8344, 0.5961], ["Ga", 0.5061, 0.9986, 0.5935], ["Ga", 0.67, 0.3301, 0.5953], ["Ga", 0.8348, 0.6655, 0.5935], ["Ga", 0.8433, 0.1668, 0.5948], ["N", 0.1733, 0.6662, 0.5815], ["N", 0.3376, 0.9997, 0.5806], ["N", 0.1708, 0.1664, 0.5803], ["N", 0.3378, 0.5001, 0.5808], ["N", 0.5085, 0.8337, 0.5807], ["N", 0.5052, 0.3324, 0.5804], ["N", 0.6685, 0.6657, 0.581], ["N", 0.8422, 0.9991, 0.5821], ["N", 0.6739, 0.1658, 0.5811], ["N", 0.838, 0.4986, 0.5815], ["N", 0.0026, 0.8333, 0.5801], ["N", 0.0078, 0.335, 0.5815], ["Ga", 0.1673, 0.664, 0.5389], ["Ga", 0.3358, 0.0021, 0.5385], ["Ga", 0.1665, 0.1668, 0.5394], ["Ga", 0.3335, 0.4993, 0.5397], ["Ga", 0.5016, 0.8331, 0.5396], ["Ga", 0.5013, 0.334, 0.5394], ["Ga", 0.6661, 0.6667, 0.5397], ["Ga", 0.8341, 0.9997, 0.5403], ["Ga", 0.6684, 0.1673, 0.5397], ["Ga", 0.8337, 0.4993, 0.5399], ["Ga", 0.9982, 0.8338, 0.5385], ["Ga", 0.0011, 0.3332, 0.5401], ["N", 0.0, 0.5, 0.526], ["N", 0.1667, 0.8333, 0.526], ["N", 0.0, 0.0, 0.526], ["N", 0.1667, 0.3333, 0.526], ["N", 0.3333, 0.6667, 0.526], ["N", 0.3333, 0.1667, 0.526], ["N", 0.5, 0.5, 0.526], ["N", 0.6667, 0.8333, 0.526], ["N", 0.5, 0.0, 0.526], ["N", 0.6667, 0.3333, 0.526], ["N", 0.8333, 0.6667, 0.526], ["N", 0.8333, 0.1667, 0.526], ["Ga", 0.0, 0.5, 0.4845], ["Ga", 0.1667, 0.8333, 0.4845], ["Ga", 0.0, 0.0, 0.4845], ["Ga", 0.1667, 0.3333, 0.4845], ["Ga", 0.3333, 0.6667, 0.4845], ["Ga", 0.3333, 0.1667, 0.4845], ["Ga", 0.5, 0.5, 0.4845], ["Ga", 0.6667, 0.8333, 0.4845], ["Ga", 0.5, 0.0, 0.4845], ["Ga", 0.6667, 0.3333, 0.4845], ["Ga", 0.8333, 0.6667, 0.4845], ["Ga", 0.8333, 0.1667, 0.4845], ["N", 0.1667, 0.6667, 0.471], ["N", 0.3333, 1.0, 0.471], ["N", 0.1667, 0.1667, 0.471], ["N", 0.3333, 0.5, 0.471], ["N", 0.5, 0.8333, 0.471], ["N", 0.5, 0.3333, 0.471], ["N", 0.6667, 0.6667, 0.471], ["N", 0.8333, 1.0, 0.471], ["N", 0.6667, 0.1667, 0.471], ["N", 0.8333, 0.5, 0.471], ["N", 0.0, 0.8333, 0.471], ["N", 1.0, 0.3333, 0.471], ["Ga", 0.1667, 0.6667, 0.4295], ["Ga", 0.3333, 1.0, 0.4295], ["Ga", 0.1667, 0.1667, 0.4295], ["Ga", 0.3333, 0.5, 0.4295], ["Ga", 0.5, 0.8333, 0.4295], ["Ga", 0.5, 0.3333, 0.4295], ["Ga", 0.6667, 0.6667, 0.4295], ["Ga", 0.8333, 1.0, 0.4295], ["Ga", 0.6667, 0.1667, 0.4295], ["Ga", 0.8333, 0.5, 0.4295], ["Ga", 0.0, 0.8333, 0.4295], ["Ga", 1.0, 0.3333, 0.4295], ["N", 0.0, 0.5, 0.4159], ["N", 0.1667, 0.8333, 0.4159], ["N", 0.0, 0.0, 0.4159], ["N", 0.1667, 0.3333, 0.4159], ["N", 0.3333, 0.6667, 0.4159], ["N", 0.3333, 0.1667, 0.4159], ["N", 0.5, 0.5, 0.4159], ["N", 0.6667, 0.8333, 0.4159], ["N", 0.5, 0.0, 0.4159], ["N", 0.6667, 0.3333, 0.4159], ["N", 0.8333, 0.6667, 0.4159], ["N", 0.8333, 0.1667, 0.4159], ["Ga", 0.0, 0.5, 0.3745], ["Ga", 0.1667, 0.8333, 0.3745], ["Ga", 0.0, 0.0, 0.3745], ["Ga", 0.1667, 0.3333, 0.3745], ["Ga", 0.3333, 0.6667, 0.3745], ["Ga", 0.3333, 0.1667, 0.3745], ["Ga", 0.5, 0.5, 0.3745], ["Ga", 0.6667, 0.8333, 0.3745], ["Ga", 0.5, 0.0, 0.3745], ["Ga", 0.6667, 0.3333, 0.3745], ["Ga", 0.8333, 0.6667, 0.3745], ["Ga", 0.8333, 0.1667, 0.3745], ["N", 0.1667, 0.6667, 0.3609], ["N", 0.3333, 1.0, 0.3609], ["N", 0.1667, 0.1667, 0.3609], ["N", 0.3333, 0.5, 0.3609], ["N", 0.5, 0.8333, 0.3609], ["N", 0.5, 0.3333, 0.3609], ["N", 0.6667, 0.6667, 0.3609], ["N", 0.8333, 1.0, 0.3609], ["N", 0.6667, 0.1667, 0.3609], ["N", 0.8333, 0.5, 0.3609], ["N", 0.0, 0.8333, 0.3609], ["N", 1.0, 0.3333, 0.3609], ["H", 0.3333, 1.0, 0.3393], ["H", 0.1667, 0.1667, 0.3393], ["H", 0.3333, 0.5, 0.3393], ["H", 0.5, 0.8333, 0.3393], ["H", 0.6667, 0.6667, 0.3393], ["H", 0.6667, 0.1667, 0.3393], ["H", 0.8333, 0.5, 0.3393], ["H", 0.0, 0.8333, 0.3393], ["H", 1.0, 0.3333, 0.3393], ["Ga", 0.991, 0.503, 0.9998], ["Ga", 0.1568, 0.8323, 0.0037], ["Ga", 0.9946, 0.0042, 0.9975], ["Ga", 0.1562, 0.3388, 0.9991], ["Ga", 0.3271, 0.6657, 0.0013], ["Ga", 0.3208, 0.1693, 0.9989], ["Ga", 0.4882, 0.5003, 0.9981], ["Ga", 0.6596, 0.8348, 0.0075], ["Ga", 0.4877, 0.0007, 0.0018], ["Ga", 0.6532, 0.3339, 0.0], ["Ga", 0.8277, 0.6722, 0.0018], ["Ga", 0.8223, 0.1685, 1.0], ["N", 0.16, 0.664, 0.0145], ["N", 0.3231, 0.0042, 0.0143], ["N", 0.1572, 0.1714, 0.0134], ["N", 0.3257, 0.4996, 0.0139], ["N", 0.493, 0.8356, 0.0147], ["N", 0.4891, 0.3352, 0.0132], ["N", 0.6554, 0.6652, 0.0136], ["N", 0.8268, 0.0033, 0.013], ["N", 0.6565, 0.1683, 0.0136], ["N", 0.8226, 0.5005, 0.0135], ["N", 0.992, 0.8386, 0.0149], ["N", 0.9884, 0.3343, 0.0137], ["Ga", 0.1655, 0.6654, 0.0556], ["Ga", 0.332, 0.0016, 0.0555], ["Ga", 0.1658, 0.1674, 0.0544], ["Ga", 0.3324, 0.499, 0.055], ["Ga", 0.4976, 0.8334, 0.0564], ["Ga", 0.4982, 0.3333, 0.0546], ["Ga", 0.6649, 0.6642, 0.0558], ["Ga", 0.8355, 0.0025, 0.0554], ["Ga", 0.666, 0.1675, 0.0551], ["Ga", 0.8323, 0.4994, 0.0549], ["Ga", 0.999, 0.8347, 0.0556], ["Ga", 0.9994, 0.3338, 0.0549], ["N", 0.0, 0.5, 0.0686], ["N", 0.1667, 0.8333, 0.0686], ["N", 0.0, 0.0, 0.0686], ["N", 0.1667, 0.3333, 0.0686], ["N", 0.3333, 0.6667, 0.0686], ["N", 0.3333, 0.1667, 0.0686], ["N", 0.5, 0.5, 0.0686], ["N", 0.6667, 0.8333, 0.0686], ["N", 0.5, 0.0, 0.0686], ["N", 0.6667, 0.3333, 0.0686], ["N", 0.8333, 0.6667, 0.0686], ["N", 0.8333, 0.1667, 0.0686], ["Ga", 0.0, 0.5, 0.1101], ["Ga", 0.1667, 0.8333, 0.1101], ["Ga", 0.0, 0.0, 0.1101], ["Ga", 0.1667, 0.3333, 0.1101], ["Ga", 0.3333, 0.6667, 0.1101], ["Ga", 0.3333, 0.1667, 0.1101], ["Ga", 0.5, 0.5, 0.1101], ["Ga", 0.6667, 0.8333, 0.1101], ["Ga", 0.5, 0.0, 0.1101], ["Ga", 0.6667, 0.3333, 0.1101], ["Ga", 0.8333, 0.6667, 0.1101], ["Ga", 0.8333, 0.1667, 0.1101], ["N", 0.1667, 0.6667, 0.1237], ["N", 0.3333, 1.0, 0.1237], ["N", 0.1667, 0.1667, 0.1237], ["N", 0.3333, 0.5, 0.1237], ["N", 0.5, 0.8333, 0.1237], ["N", 0.5, 0.3333, 0.1237], ["N", 0.6667, 0.6667, 0.1237], ["N", 0.8333, 1.0, 0.1237], ["N", 0.6667, 0.1667, 0.1237], ["N", 0.8333, 0.5, 0.1237], ["N", 0.0, 0.8333, 0.1237], ["N", 1.0, 0.3333, 0.1237], ["Ga", 0.1667, 0.6667, 0.1651], ["Ga", 0.3333, 1.0, 0.1651], ["Ga", 0.1667, 0.1667, 0.1651], ["Ga", 0.3333, 0.5, 0.1651], ["Ga", 0.5, 0.8333, 0.1651], ["Ga", 0.5, 0.3333, 0.1651], ["Ga", 0.6667, 0.6667, 0.1651], ["Ga", 0.8333, 1.0, 0.1651], ["Ga", 0.6667, 0.1667, 0.1651], ["Ga", 0.8333, 0.5, 0.1651], ["Ga", 0.0, 0.8333, 0.1651], ["Ga", 1.0, 0.3333, 0.1651], ["N", 0.0, 0.5, 0.1787], ["N", 0.1667, 0.8333, 0.1787], ["N", 0.0, 0.0, 0.1787], ["N", 0.1667, 0.3333, 0.1787], ["N", 0.3333, 0.6667, 0.1787], ["N", 0.3333, 0.1667, 0.1787], ["N", 0.5, 0.5, 0.1787], ["N", 0.6667, 0.8333, 0.1787], ["N", 0.5, 0.0, 0.1787], ["N", 0.6667, 0.3333, 0.1787], ["N", 0.8333, 0.6667, 0.1787], ["N", 0.8333, 0.1667, 0.1787], ["Ga", 0.0, 0.5, 0.2202], ["Ga", 0.1667, 0.8333, 0.2202], ["Ga", 0.0, 0.0, 0.2202], ["Ga", 0.1667, 0.3333, 0.2202], ["Ga", 0.3333, 0.6667, 0.2202], ["Ga", 0.3333, 0.1667, 0.2202], ["Ga", 0.5, 0.5, 0.2202], ["Ga", 0.6667, 0.8333, 0.2202], ["Ga", 0.5, 0.0, 0.2202], ["Ga", 0.6667, 0.3333, 0.2202], ["Ga", 0.8333, 0.6667, 0.2202], ["Ga", 0.8333, 0.1667, 0.2202], ["N", 0.1667, 0.6667, 0.2337], ["N", 0.3333, 1.0, 0.2337], ["N", 0.1667, 0.1667, 0.2337], ["N", 0.3333, 0.5, 0.2337], ["N", 0.5, 0.8333, 0.2337], ["N", 0.5, 0.3333, 0.2337], ["N", 0.6667, 0.6667, 0.2337], ["N", 0.8333, 1.0, 0.2337], ["N", 0.6667, 0.1667, 0.2337], ["N", 0.8333, 0.5, 0.2337], ["N", 0.0, 0.8333, 0.2337], ["N", 1.0, 0.3333, 0.2337], ["H", 0.3333, 1.0, 0.2553], ["H", 0.1667, 0.1667, 0.2553], ["H", 0.3333, 0.5, 0.2553], ["H", 0.5, 0.8333, 0.2553], ["H", 0.6667, 0.6667, 0.2553], ["H", 0.6667, 0.1667, 0.2553], ["H", 0.8333, 0.5, 0.2553], ["H", 0.0, 0.8333, 0.2553], ["H", 1.0, 0.3333, 0.2553], ["O", 0.2124, 0.8806, 0.6711], ["N", 0.0915, 0.39, 0.8396], ["O", 0.1996, 0.698, 0.8501], ["O", 0.9075, 0.2401, 0.7484], ["O", 0.7907, 0.329, 0.9156], ["N", 0.9896, 0.2095, 0.9075], ["Lu", 0.0344, 0.3384, 0.6556], ["Lu", 0.6033, 0.137, 0.9359], ["N", 0.2967, 0.8732, 0.7301], ["Lu", 0.7878, 0.0878, 0.7809], ["O", 0.0679, 0.3276, 0.7008], ["N", 0.9998, 0.0171, 0.9581], ["Hf", 0.9513, 0.329, 0.938], ["O", 0.3776, 0.9663, 0.854], ["N", 0.1361, 0.3581, 0.9593], ["N", 0.4011, 0.1813, 0.6882], ["O", 0.5907, 0.5956, 0.7342], ["Lu", 0.1519, 0.3063, 0.8737], ["O", 0.7788, 0.4405, 0.7322], ["Lu", 0.5524, 0.1148, 0.8278], ["Lu", 0.2908, 0.0581, 0.8803], ["O", 0.1628, 0.1335, 0.8572], ["O", 0.5059, 0.9948, 0.6322], ["Hf", 0.3344, 0.5503, 0.9302], ["Lu", 0.8904, 0.3605, 0.8348], ["Lu", 0.2668, 0.1985, 0.7865], ["O", 0.3488, 0.6778, 0.9628], ["Lu", 0.656, 0.3107, 0.7647], ["O", 0.3512, 0.435, 0.8074], ["N", 0.7256, 0.1879, 0.858], ["Hf", 0.4466, 0.0587, 0.713], ["O", 0.4729, 0.5, 0.9587], ["O", 0.014, 0.5024, 0.6349], ["Lu", 0.4003, 0.7824, 0.8784], ["O", 0.0553, 0.058, 0.7701], ["O", 0.6474, 0.635, 0.8509], ["O", 0.8387, 0.3314, 0.6813], ["N", 0.4151, 0.7098, 0.6922], ["O", 0.857, 0.1695, 0.6344], ["Lu", 0.5252, 0.6589, 0.6578], ["Lu", 0.6712, 0.3426, 0.8786], ["Hf", 0.2805, 0.6809, 0.7232], ["O", 0.3415, 0.172, 0.6319], ["O", 0.7825, 0.8993, 0.8673], ["O", 0.63, 0.4777, 0.9088], ["Lu", 0.7721, 0.0718, 0.8869], ["O", 0.0172, 0.8512, 0.8079], ["Hf", 0.6482, 0.7995, 0.8251], ["O", 0.9161, 0.6885, 0.6866], ["O", 0.0922, 0.8616, 0.8604], ["O", 0.8, 0.176, 0.9605], ["O", 0.1844, 0.325, 0.6341], ["O", 0.8426, 0.9709, 0.811], ["Hf", 0.2071, 0.0559, 0.6651], ["Lu", 0.0529, 0.6725, 0.8824], ["O", 0.4628, 0.9878, 0.9635], ["O", 0.6494, 0.4767, 0.6811], ["Lu", 0.6882, 0.6848, 0.8923], ["Lu", 0.5523, 0.4725, 0.8207], ["O", 0.3088, 0.1931, 0.9595], ["Hf", 0.1961, 0.8514, 0.8237], ["O", 0.1392, 0.8023, 0.9657], ["Lu", 0.0702, 0.1686, 0.7295], ["O", 0.496, 0.484, 0.6338], ["N", 0.301, 0.3487, 0.9108], ["O", 0.8716, 0.5016, 0.8619], ["O", 0.2642, 0.3084, 0.7505], ["Hf", 0.1316, 0.1987, 0.9382], ["O", 0.8927, 0.696, 0.908], ["Lu", 0.2975, 0.8192, 0.9402], ["O", 0.5298, 0.2921, 0.8435], ["Lu", 0.8721, 0.8397, 0.6595], ["O", 0.5539, 0.1059, 0.7501], ["N", 0.2248, 0.6339, 0.9089], ["O", 0.0715, 0.5825, 0.7198], ["Lu", 0.978, 0.9534, 0.8438], ["N", 0.6628, 0.3212, 0.6355], ["O", 0.7051, 0.7517, 0.6904], ["Hf", 0.504, 0.3271, 0.6551], ["O", 0.5042, 0.3478, 0.7808], ["O", 0.5852, 0.9527, 0.803], ["O", 0.9012, 0.7499, 0.7431], ["O", 0.4774, 0.1926, 0.9077], ["O", 0.3348, 0.027, 0.7998], ["Lu", 0.3752, 0.8369, 0.6604], ["N", 0.4044, 0.6932, 0.7559], ["Lu", 0.7964, 0.5154, 0.9391], ["Lu", 0.8447, 0.5124, 0.6556], ["O", 0.6226, 0.331, 0.9603], ["O", 0.5572, 0.0071, 0.6891], ["O", 0.8282, 0.686, 0.9634], ["O", 0.1987, 0.9043, 0.9123], ["O", 0.7471, 0.2622, 0.7986], ["Lu", 0.6021, 0.7902, 0.7239], ["O", 0.7682, 0.9289, 0.7528], ["O", 0.4979, 0.675, 0.9053], ["O", 0.4508, 0.7134, 0.8407], ["O", 0.5665, 0.9708, 0.9058], ["N", 0.0698, 0.0131, 0.6981], ["Lu", 0.2557, 0.5752, 0.8199], ["O", 0.8462, 0.6762, 0.632], ["O", 0.9595, 0.4925, 0.9605], ["N", 0.671, 0.6875, 0.7947], ["O", 0.6904, 0.8263, 0.6354], ["O", 0.0454, 0.9906, 0.6344], ["Hf", 0.8758, 0.8481, 0.7766], ["Lu", 0.0798, 0.827, 0.7139], ["Lu", 0.0119, 0.8471, 0.9404], ["O", 0.2268, 0.7327, 0.796], ["Hf", 0.4564, 0.3405, 0.9328], ["O", 0.3692, 0.6828, 0.6333], ["Lu", 0.6812, 0.1502, 0.6551], ["Hf", 0.7486, 0.5975, 0.7142], ["Lu", 0.405, 0.8888, 0.7735], ["Lu", 0.4325, 0.5102, 0.7638], ["Hf", 0.9332, 0.3808, 0.7187]]}, "structure_after_r2scan": {"lattice_angstrom": [[9.567, 5.524, 0.0], [-9.567, 5.524, 0.0], [0.0, 0.0, 47.186]], "sites_fractional": [["Ga", 0.0066, 0.4977, 0.5953], ["Ga", 0.1695, 0.832, 0.5874], ["Ga", 0.0125, 0.0019, 0.5961], ["Ga", 0.1767, 0.3322, 0.5954], ["Ga", 0.3453, 0.667, 0.5953], ["Ga", 0.3373, 0.1674, 0.5934], ["Ga", 0.503, 0.4959, 0.5944], ["Ga", 0.676, 0.8331, 0.5966], ["Ga", 0.507, 0.9973, 0.5934], ["Ga", 0.6702, 0.3288, 0.5954], ["Ga", 0.8357, 0.6639, 0.5938], ["Ga", 0.844, 0.1652, 0.5945], ["N", 0.1746, 0.6661, 0.5817], ["N", 0.3384, 0.999, 0.5806], ["N", 0.1715, 0.1651, 0.5801], ["N", 0.3393, 0.5001, 0.5808], ["N", 0.51, 0.8328, 0.5807], ["N", 0.5056, 0.3318, 0.5804], ["N", 0.6693, 0.6643, 0.5811], ["N", 0.843, 0.9976, 0.582], ["N", 0.6747, 0.1648, 0.5809], ["N", 0.8389, 0.4974, 0.5814], ["N", 0.0031, 0.832, 0.5802], ["N", 0.0083, 0.3335, 0.581], ["Ga", 0.1676, 0.6643, 0.5393], ["Ga", 0.3356, 0.0019, 0.5388], ["Ga", 0.1665, 0.1667, 0.5396], ["Ga", 0.3339, 0.4995, 0.5399], ["Ga", 0.5019, 0.833, 0.5399], ["Ga", 0.5013, 0.3341, 0.5396], ["Ga", 0.6662, 0.6666, 0.54], ["Ga", 0.8341, 0.9993, 0.5404], ["Ga", 0.6684, 0.1673, 0.5399], ["Ga", 0.8336, 0.4992, 0.5401], ["Ga", 0.9984, 0.8337, 0.5389], ["Ga", 0.0011, 0.333, 0.54], ["N", 0.0, 0.5, 0.526], ["N", 0.1667, 0.8333, 0.526], ["N", 0.0, 0.0, 0.526], ["N", 0.1667, 0.3333, 0.526], ["N", 0.3333, 0.6667, 0.526], ["N", 0.3333, 0.1667, 0.526], ["N", 0.5, 0.5, 0.526], ["N", 0.6667, 0.8333, 0.526], ["N", 0.5, 0.0, 0.526], ["N", 0.6667, 0.3333, 0.526], ["N", 0.8333, 0.6667, 0.526], ["N", 0.8333, 0.1667, 0.526], ["Ga", 0.0, 0.5, 0.4845], ["Ga", 0.1667, 0.8333, 0.4845], ["Ga", 0.0, 0.0, 0.4845], ["Ga", 0.1667, 0.3333, 0.4845], ["Ga", 0.3333, 0.6667, 0.4845], ["Ga", 0.3333, 0.1667, 0.4845], ["Ga", 0.5, 0.5, 0.4845], ["Ga", 0.6667, 0.8333, 0.4845], ["Ga", 0.5, 0.0, 0.4845], ["Ga", 0.6667, 0.3333, 0.4845], ["Ga", 0.8333, 0.6667, 0.4845], ["Ga", 0.8333, 0.1667, 0.4845], ["N", 0.1667, 0.6667, 0.471], ["N", 0.3333, 1.0, 0.471], ["N", 0.1667, 0.1667, 0.471], ["N", 0.3333, 0.5, 0.471], ["N", 0.5, 0.8333, 0.471], ["N", 0.5, 0.3333, 0.471], ["N", 0.6667, 0.6667, 0.471], ["N", 0.8333, 1.0, 0.471], ["N", 0.6667, 0.1667, 0.471], ["N", 0.8333, 0.5, 0.471], ["N", 0.0, 0.8333, 0.471], ["N", 1.0, 0.3333, 0.471], ["Ga", 0.1667, 0.6667, 0.4295], ["Ga", 0.3333, 1.0, 0.4295], ["Ga", 0.1667, 0.1667, 0.4295], ["Ga", 0.3333, 0.5, 0.4295], ["Ga", 0.5, 0.8333, 0.4295], ["Ga", 0.5, 0.3333, 0.4295], ["Ga", 0.6667, 0.6667, 0.4295], ["Ga", 0.8333, 1.0, 0.4295], ["Ga", 0.6667, 0.1667, 0.4295], ["Ga", 0.8333, 0.5, 0.4295], ["Ga", 0.0, 0.8333, 0.4295], ["Ga", 1.0, 0.3333, 0.4295], ["N", 0.0, 0.5, 0.4159], ["N", 0.1667, 0.8333, 0.4159], ["N", 0.0, 0.0, 0.4159], ["N", 0.1667, 0.3333, 0.4159], ["N", 0.3333, 0.6667, 0.4159], ["N", 0.3333, 0.1667, 0.4159], ["N", 0.5, 0.5, 0.4159], ["N", 0.6667, 0.8333, 0.4159], ["N", 0.5, 0.0, 0.4159], ["N", 0.6667, 0.3333, 0.4159], ["N", 0.8333, 0.6667, 0.4159], ["N", 0.8333, 0.1667, 0.4159], ["Ga", 0.0, 0.5, 0.3745], ["Ga", 0.1667, 0.8333, 0.3745], ["Ga", 0.0, 0.0, 0.3745], ["Ga", 0.1667, 0.3333, 0.3745], ["Ga", 0.3333, 0.6667, 0.3745], ["Ga", 0.3333, 0.1667, 0.3745], ["Ga", 0.5, 0.5, 0.3745], ["Ga", 0.6667, 0.8333, 0.3745], ["Ga", 0.5, 0.0, 0.3745], ["Ga", 0.6667, 0.3333, 0.3745], ["Ga", 0.8333, 0.6667, 0.3745], ["Ga", 0.8333, 0.1667, 0.3745], ["N", 0.1667, 0.6667, 0.3609], ["N", 0.3333, 1.0, 0.3609], ["N", 0.1667, 0.1667, 0.3609], ["N", 0.3333, 0.5, 0.3609], ["N", 0.5, 0.8333, 0.3609], ["N", 0.5, 0.3333, 0.3609], ["N", 0.6667, 0.6667, 0.3609], ["N", 0.8333, 1.0, 0.3609], ["N", 0.6667, 0.1667, 0.3609], ["N", 0.8333, 0.5, 0.3609], ["N", 0.0, 0.8333, 0.3609], ["N", 1.0, 0.3333, 0.3609], ["H", 0.3333, 1.0, 0.3393], ["H", 0.1667, 0.1667, 0.3393], ["H", 0.3333, 0.5, 0.3393], ["H", 0.5, 0.8333, 0.3393], ["H", 0.6667, 0.6667, 0.3393], ["H", 0.6667, 0.1667, 0.3393], ["H", 0.8333, 0.5, 0.3393], ["H", 0.0, 0.8333, 0.3393], ["H", 1.0, 0.3333, 0.3393], ["Ga", 0.9943, 0.5023, 0.9996], ["Ga", 0.1601, 0.8314, 0.0035], ["Ga", 0.9978, 0.0035, 0.997], ["Ga", 0.1596, 0.3383, 0.9985], ["Ga", 0.33, 0.6648, 0.001], ["Ga", 0.324, 0.1691, 0.9986], ["Ga", 0.4913, 0.4996, 0.9977], ["Ga", 0.662, 0.8344, 0.0067], ["Ga", 0.4909, 0.0007, 0.0016], ["Ga", 0.6564, 0.3336, 0.9997], ["Ga", 0.8308, 0.6717, 0.0014], ["Ga", 0.8256, 0.168, 0.9998], ["N", 0.1629, 0.6632, 0.0145], ["N", 0.3261, 0.0041, 0.0141], ["N", 0.1605, 0.1711, 0.0131], ["N", 0.3289, 0.4992, 0.0137], ["N", 0.4954, 0.8352, 0.0146], ["N", 0.4921, 0.3348, 0.0131], ["N", 0.6585, 0.6651, 0.0134], ["N", 0.8296, 0.0027, 0.0129], ["N", 0.6597, 0.1682, 0.0135], ["N", 0.8259, 0.5001, 0.0134], ["N", 0.9953, 0.8378, 0.0147], ["N", 0.9916, 0.3339, 0.0135], ["Ga", 0.1657, 0.6652, 0.0554], ["Ga", 0.3323, 0.0018, 0.0552], ["Ga", 0.1662, 0.1676, 0.0541], ["Ga", 0.3326, 0.4988, 0.0547], ["Ga", 0.498, 0.8334, 0.0561], ["Ga", 0.4984, 0.3332, 0.0544], ["Ga", 0.6651, 0.6642, 0.0554], ["Ga", 0.8356, 0.0024, 0.0551], ["Ga", 0.6663, 0.1677, 0.0548], ["Ga", 0.8325, 0.4994, 0.0547], ["Ga", 0.9993, 0.8348, 0.0553], ["Ga", 0.9998, 0.3339, 0.0546], ["N", 0.0, 0.5, 0.0686], ["N", 0.1667, 0.8333, 0.0686], ["N", 0.0, 0.0, 0.0686], ["N", 0.1667, 0.3333, 0.0686], ["N", 0.3333, 0.6667, 0.0686], ["N", 0.3333, 0.1667, 0.0686], ["N", 0.5, 0.5, 0.0686], ["N", 0.6667, 0.8333, 0.0686], ["N", 0.5, 0.0, 0.0686], ["N", 0.6667, 0.3333, 0.0686], ["N", 0.8333, 0.6667, 0.0686], ["N", 0.8333, 0.1667, 0.0686], ["Ga", 0.0, 0.5, 0.1101], ["Ga", 0.1667, 0.8333, 0.1101], ["Ga", 0.0, 0.0, 0.1101], ["Ga", 0.1667, 0.3333, 0.1101], ["Ga", 0.3333, 0.6667, 0.1101], ["Ga", 0.3333, 0.1667, 0.1101], ["Ga", 0.5, 0.5, 0.1101], ["Ga", 0.6667, 0.8333, 0.1101], ["Ga", 0.5, 0.0, 0.1101], ["Ga", 0.6667, 0.3333, 0.1101], ["Ga", 0.8333, 0.6667, 0.1101], ["Ga", 0.8333, 0.1667, 0.1101], ["N", 0.1667, 0.6667, 0.1237], ["N", 0.3333, 1.0, 0.1237], ["N", 0.1667, 0.1667, 0.1237], ["N", 0.3333, 0.5, 0.1237], ["N", 0.5, 0.8333, 0.1237], ["N", 0.5, 0.3333, 0.1237], ["N", 0.6667, 0.6667, 0.1237], ["N", 0.8333, 1.0, 0.1237], ["N", 0.6667, 0.1667, 0.1237], ["N", 0.8333, 0.5, 0.1237], ["N", 0.0, 0.8333, 0.1237], ["N", 1.0, 0.3333, 0.1237], ["Ga", 0.1667, 0.6667, 0.1651], ["Ga", 0.3333, 1.0, 0.1651], ["Ga", 0.1667, 0.1667, 0.1651], ["Ga", 0.3333, 0.5, 0.1651], ["Ga", 0.5, 0.8333, 0.1651], ["Ga", 0.5, 0.3333, 0.1651], ["Ga", 0.6667, 0.6667, 0.1651], ["Ga", 0.8333, 1.0, 0.1651], ["Ga", 0.6667, 0.1667, 0.1651], ["Ga", 0.8333, 0.5, 0.1651], ["Ga", 0.0, 0.8333, 0.1651], ["Ga", 1.0, 0.3333, 0.1651], ["N", 0.0, 0.5, 0.1787], ["N", 0.1667, 0.8333, 0.1787], ["N", 0.0, 0.0, 0.1787], ["N", 0.1667, 0.3333, 0.1787], ["N", 0.3333, 0.6667, 0.1787], ["N", 0.3333, 0.1667, 0.1787], ["N", 0.5, 0.5, 0.1787], ["N", 0.6667, 0.8333, 0.1787], ["N", 0.5, 0.0, 0.1787], ["N", 0.6667, 0.3333, 0.1787], ["N", 0.8333, 0.6667, 0.1787], ["N", 0.8333, 0.1667, 0.1787], ["Ga", 0.0, 0.5, 0.2202], ["Ga", 0.1667, 0.8333, 0.2202], ["Ga", 0.0, 0.0, 0.2202], ["Ga", 0.1667, 0.3333, 0.2202], ["Ga", 0.3333, 0.6667, 0.2202], ["Ga", 0.3333, 0.1667, 0.2202], ["Ga", 0.5, 0.5, 0.2202], ["Ga", 0.6667, 0.8333, 0.2202], ["Ga", 0.5, 0.0, 0.2202], ["Ga", 0.6667, 0.3333, 0.2202], ["Ga", 0.8333, 0.6667, 0.2202], ["Ga", 0.8333, 0.1667, 0.2202], ["N", 0.1667, 0.6667, 0.2337], ["N", 0.3333, 1.0, 0.2337], ["N", 0.1667, 0.1667, 0.2337], ["N", 0.3333, 0.5, 0.2337], ["N", 0.5, 0.8333, 0.2337], ["N", 0.5, 0.3333, 0.2337], ["N", 0.6667, 0.6667, 0.2337], ["N", 0.8333, 1.0, 0.2337], ["N", 0.6667, 0.1667, 0.2337], ["N", 0.8333, 0.5, 0.2337], ["N", 0.0, 0.8333, 0.2337], ["N", 1.0, 0.3333, 0.2337], ["H", 0.3333, 1.0, 0.2553], ["H", 0.1667, 0.1667, 0.2553], ["H", 0.3333, 0.5, 0.2553], ["H", 0.5, 0.8333, 0.2553], ["H", 0.6667, 0.6667, 0.2553], ["H", 0.6667, 0.1667, 0.2553], ["H", 0.8333, 0.5, 0.2553], ["H", 0.0, 0.8333, 0.2553], ["H", 1.0, 0.3333, 0.2553], ["O", 0.2131, 0.8754, 0.6699], ["N", 0.1006, 0.3863, 0.8383], ["O", 0.2091, 0.6948, 0.8496], ["O", 0.9165, 0.2318, 0.7483], ["O", 0.7993, 0.3263, 0.9152], ["N", 0.9984, 0.2076, 0.907], ["Lu", 0.0362, 0.3327, 0.6556], ["Lu", 0.6115, 0.1351, 0.9352], ["N", 0.3041, 0.8684, 0.7292], ["Lu", 0.7985, 0.0818, 0.7813], ["O", 0.0716, 0.3165, 0.7004], ["N", 0.0061, 0.0141, 0.9578], ["Hf", 0.9576, 0.3258, 0.9376], ["O", 0.3889, 0.963, 0.8543], ["N", 0.1433, 0.3554, 0.9586], ["N", 0.4017, 0.1751, 0.6878], ["O", 0.5986, 0.5861, 0.7352], ["Lu", 0.1608, 0.3028, 0.8726], ["O", 0.7859, 0.4315, 0.7323], ["Lu", 0.5634, 0.1094, 0.8276], ["Lu", 0.3007, 0.056, 0.88], ["O", 0.1746, 0.1315, 0.8555], ["O", 0.5093, 0.9927, 0.6318], ["Hf", 0.3398, 0.5479, 0.9298], ["Lu", 0.9007, 0.3598, 0.8342], ["Lu", 0.2717, 0.191, 0.7877], ["O", 0.3552, 0.676, 0.9627], ["Lu", 0.6624, 0.305, 0.7652], ["O", 0.3586, 0.4308, 0.8074], ["N", 0.7368, 0.1857, 0.8577], ["Hf", 0.4518, 0.0574, 0.7133], ["O", 0.4802, 0.4986, 0.9584], ["O", 0.0138, 0.4951, 0.6344], ["Lu", 0.4091, 0.7798, 0.8778], ["O", 0.0643, 0.0482, 0.7697], ["O", 0.6493, 0.6273, 0.8516], ["O", 0.8438, 0.326, 0.6812], ["N", 0.4234, 0.7086, 0.6928], ["O", 0.8589, 0.1671, 0.6337], ["Lu", 0.5308, 0.6574, 0.6584], ["Lu", 0.6806, 0.3417, 0.878], ["Hf", 0.2873, 0.6751, 0.7235], ["O", 0.3442, 0.171, 0.6318], ["O", 0.7923, 0.8949, 0.8672], ["O", 0.6382, 0.4754, 0.9084], ["Lu", 0.7809, 0.0681, 0.8865], ["O", 0.0271, 0.8451, 0.8081], ["Hf", 0.6596, 0.7953, 0.8256], ["O", 0.9208, 0.6804, 0.6868], ["O", 0.1041, 0.8597, 0.8607], ["O", 0.8064, 0.1739, 0.9604], ["O", 0.1862, 0.3245, 0.6331], ["O", 0.8534, 0.9651, 0.811], ["Hf", 0.2097, 0.0514, 0.665], ["Lu", 0.063, 0.6676, 0.8824], ["O", 0.4711, 0.9883, 0.9633], ["O", 0.6533, 0.468, 0.6818], ["Lu", 0.6959, 0.6832, 0.8926], ["Lu", 0.5597, 0.4691, 0.8203], ["O", 0.316, 0.1926, 0.9593], ["Hf", 0.2062, 0.8483, 0.8236], ["O", 0.1475, 0.8007, 0.9657], ["Lu", 0.0727, 0.1581, 0.7295], ["O", 0.499, 0.4821, 0.6338], ["N", 0.3095, 0.3471, 0.9102], ["O", 0.8817, 0.5001, 0.8616], ["O", 0.2667, 0.2977, 0.7507], ["Hf", 0.1386, 0.1956, 0.9379], ["O", 0.9018, 0.6933, 0.9076], ["Lu", 0.3065, 0.8188, 0.9399], ["O", 0.5433, 0.2889, 0.8423], ["Lu", 0.8782, 0.8347, 0.6605], ["O", 0.5577, 0.102, 0.7501], ["N", 0.2332, 0.6333, 0.9084], ["O", 0.0782, 0.5717, 0.7197], ["Lu", 0.9884, 0.9485, 0.8438], ["N", 0.6644, 0.3187, 0.6354], ["O", 0.709, 0.7427, 0.6907], ["Hf", 0.5063, 0.325, 0.6555], ["O", 0.5084, 0.3417, 0.7804], ["O", 0.5944, 0.9482, 0.8023], ["O", 0.9094, 0.7412, 0.7434], ["O", 0.4866, 0.1914, 0.9072], ["O", 0.3441, 0.0228, 0.7998], ["Lu", 0.3818, 0.8376, 0.6614], ["N", 0.411, 0.6868, 0.7561], ["Lu", 0.8048, 0.5133, 0.9386], ["Lu", 0.8483, 0.5073, 0.6561], ["O", 0.6298, 0.33, 0.9601], ["O", 0.5615, 0.009, 0.6887], ["O", 0.8365, 0.6835, 0.9632], ["O", 0.2089, 0.9057, 0.9125], ["O", 0.7564, 0.2556, 0.7983], ["Lu", 0.6093, 0.7801, 0.7252], ["O", 0.78, 0.924, 0.7526], ["O", 0.5051, 0.6731, 0.9051], ["O", 0.4604, 0.7116, 0.8401], ["O", 0.5752, 0.9695, 0.9055], ["N", 0.0657, 0.9997, 0.697], ["Lu", 0.2653, 0.573, 0.819], ["O", 0.8505, 0.6713, 0.6321], ["O", 0.9663, 0.489, 0.9605], ["N", 0.685, 0.6835, 0.7954], ["O", 0.696, 0.8241, 0.6355], ["O", 0.0472, 0.9876, 0.6341], ["Hf", 0.885, 0.8406, 0.7768], ["Lu", 0.0859, 0.8213, 0.7137], ["Lu", 0.0203, 0.8445, 0.9401], ["O", 0.2329, 0.7296, 0.7954], ["Hf", 0.4642, 0.3391, 0.9323], ["O", 0.3753, 0.6837, 0.6335], ["Lu", 0.6841, 0.1485, 0.655], ["Hf", 0.7554, 0.5887, 0.715], ["Lu", 0.4133, 0.8847, 0.7732], ["Lu", 0.4331, 0.4976, 0.7633], ["Hf", 0.9386, 0.3716, 0.7189]]}, "definitions": "The barrier for holes is the channel's valence edge less the insulator's, and that for electrons is the insulator's conduction edge less the channel's. By our own rule, the glass's valence edge passes over one filled level for every 20 anions, which in oxides usually puts it 0.2 to 0.7 eV under the highest, and with nitrogen can put it further. Its conduction edge passes over up to as many empty levels that are spread over fewer than ten atoms.", "run_times": ["r²SCAN and HSE06 on the channel's crystal (4 atoms): 11 s on 16 vCPUs (Intel Xeon).", "melt, quench and vibrations of the glass with PET-MAD, 6 runs (100 atoms): 1,238 to 2,257 s each on 4 vCPUs (AMD EPYC, Intel Xeon).", "r²SCAN relaxation of the glass in the DFT code, 6 runs (100 atoms): 292 to 908 s each on 16 vCPUs (Intel Xeon).", "levels of the glass in the DFT code, once with HSE06 and twice with dielectric-dependent PBE0, 6 runs (100 atoms): 770 to 1,617 s each on 16 vCPUs (Intel Xeon).", "melt and quench of the insulator on the channel with PET-MAD, 10 runs (284 atoms): 658 to 1,977 s each on 16 vCPUs (AMD EPYC, Intel Xeon).", "r²SCAN relaxation of the stack in the DFT code, 10 runs (374 atoms): 599 to 1,873 s each on 16 vCPUs (Intel Xeon)."]}